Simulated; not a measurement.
{"what": "Modifying a surface, as before an etch: added Cl, on bare Pt(111)", "coverage": "3 Cl atoms in the cell, which is 3.7 per nm², or 1/4 for each (1×1) cell of the unreconstructed face", "series": "The coverage changes, through 1, 3, 4, 6, 9 and 12 in the cell.", "method": "Plane-wave PAW DFT in our DFT code, with a smooth cutoff centred on 570 eV, a shifted 4×4 mesh, a dipole correction, and Gaussian smearing of 0.2 eV, extrapolated to zero. Slabs and gases were relaxed in r²SCAN+rVV10. RPBE and rev-vdW-DF2 are single points on the r²SCAN+rVV10 structures and lattice, and of those only rev-vdW-DF2 has dispersion. The cell keeps the untreated lattice, so a modified layer can be strained. Energies have no zero-point, thermal or spin–orbit terms, and none is a barrier. Each slab's energy had a search for lower electronic states, spin-polarised ones included. Each gas is the lowest of a few shapes, in each functional's own lowest spin, which needn't be the measured ground state.", "starting_surface": "Pt₆₀, over 80.1 Å². The slab was cut from the bulk crystal, with 5 atomic layers. The lowest 2 are held at the bulk's places.", "search": "Basin hopping with short anneals, on the learned potentials PET-MAD-XS and PET-MAD-S (1.6), which have no spin, tried 8,795 structures, with the added atoms on the surface, in its bonds and beneath it. The lowest structures with other added elements were also tried here, first on a learned potential. The surface's own atoms could move, but none was added or lost. A structure didn't count if a molecule had come off, if two like added atoms had bonded, if one lay among the held atoms, or if it stood over 6 Å above the starting top. DFT calculated 12 of them and relaxed 12, with PET-MAD-S choosing the optimiser's steps. 5 others went uncalculated, for want of time. The lowest in this cell needn't be the real surface's form, nor one that it can reach.", "known_errors": "This kind's check against measurements passed for structures, and missed for energies and levels. In r²SCAN+rVV10, 25 bond lengths of adatoms on metals, Si and Ge were off by a mean 1.3% (0.03 Å), and the commonest site was right in all 30 layers, though for I on Ni(100) the lowest structure was a rebuilt one, and not the measured overlayer. It overbound H, O, Cl and I on metals by a mean 12% of the bond to the free atom (0.41 eV in 14 cases, against a mark of 8%), and by 28% in the four with a halogen. On those 14, rev-vdW-DF2 erred by 12% and RPBE by 5%. They take the lowest calculated coverage, which can be below the measured one. In r²SCAN+rVV10, eight changes of a work function, ionisation energy or electron affinity were off by a mean 38% (0.51 eV, against a mark of 25%), and 11 of 12 measured signs were right. The largest error was 87% (2.6 eV), for O on diamond, where the search found a rebuilt layer that the real surface needn't have. Against nine measured enthalpies of reactions among main-group gases, the bare electronic energies were off by a mean 2% (0.16 eV) in r²SCAN+rVV10, 8% in RPBE, 5% in rev-vdW-DF2 and 2% in HSE06. Against four of tungsten's fluorides, which also lack spin–orbit coupling, r²SCAN+rVV10 overbound by a mean 7% (0.9 eV). Removal energies haven't been checked against measurements, and aren't etch rates. They can jump by several eV between coverages, with how well the hole heals. Of about 1,600 whose remaining atoms another calculation also reached, a fifth were over 10% lower with the rest in its lowest known form. RPBE's removal energies can be far below the others'. In one test each on Si, TiN and HfO₂, relaxing the slabs in RPBE at its own volume raised them by 1, 5 and 19% (up to 0.65 eV), which closed under a fifth of that difference. A second search, twice as hard and from another seed, ended over 0.05 eV a cell above or below the first in 3 of 78 plain overlayers, and in 33 of 76 rebuilt layers. Those 33 differed by a median 3% of the mean reaction energy (0.04 eV), and four by over 10%. On the same structures and one k-point, VASP differed from our DFT code by a mean 0.7% in both 173 reaction energies (0.01 eV) and 100 removal energies (0.03 eV).", "doubts": ["Some of these results are doubtful; see the notes after them."], "lowest_structure_in_r²SCAN+rVV10": "The added atoms lie on the surface, and break none of its back bonds.", "reaction_energies_eV (negative is downhill)": [{"reaction": "1/2 Cl₂(g) → Cl(surface)", "mean_from_the_starting_surface": {"r²SCAN+rVV10": -1.61, "RPBE": -0.91, "rev-vdW-DF2": -1.4}, "methods_on_its_sign": "they agree", "mean_from_1_to_3_in_the_cell": {"r²SCAN+rVV10": -1.57, "RPBE": -0.93, "rev-vdW-DF2": -1.38}}, {"reaction": "Cl(g) → Cl(surface)", "mean_from_the_starting_surface": {"r²SCAN+rVV10": -2.92, "RPBE": -2.21, "rev-vdW-DF2": -2.82}, "methods_on_its_sign": "they agree"}, {"reaction": "HCl(g) → Cl(surface) + 1/2 H₂(g)", "mean_from_the_starting_surface": {"r²SCAN+rVV10": -0.65, "RPBE": -0.01, "rev-vdW-DF2": -0.54}, "methods_on_its_sign": "too near zero to tell"}], "taking_off_an_atom": {"about": "The energy to take one atom of the surface into the gas, alone or with ligands from within 5 Å. PET-MAD-S ranked up to 12 unlike atoms that have enough within that reach, mostly with only their own and the nearest others, and DFT relaxed what the easiest of those left behind. That had no further search, so each value is an upper bound on its reaction's energy in this cell. A lone atom was taken from a modified site. Bonds and moves are net changes, since a like atom can drop into the hole. Only these products were tried.", "from_this_surface": [{"leaves_as": "Pt(g)", "its_unpaired_electrons_in_r²SCAN+rVV10": 2, "energy_eV": {"r²SCAN+rVV10": 6.58, "RPBE": 5.21, "rev-vdW-DF2": 6.38}, "methods_on_the_sign": "they agree", "bonds_cut": {"Pt–Pt": 9, "Pt–Cl": 1}, "net_bonds_gained_by_the_rest": {"Pt–Cl": 2}, "atoms_tried": 1, "largest_move_of_the_rest_Å": 0.75}, {"leaves_as": "PtCl₂(g)", "its_unpaired_electrons_in_r²SCAN+rVV10": 2, "energy_eV": {"r²SCAN+rVV10": 5.19, "RPBE": 2.99, "rev-vdW-DF2": 4.73}, "methods_on_the_sign": "they agree", "bonds_cut": {"Pt–Pt": 9, "Pt–Cl": 4}, "net_bonds_gained_by_the_rest": {"Pt–Cl": 1}, "its_ligands": "It had none of its 2 ligands, and took 2 from other atoms.", "atoms_tried": 2, "largest_move_of_the_rest_Å": 0.76, "with_the_rest_in_its_lowest_known_form": {"about": "Another calculation reached a lower structure of the remaining atoms, by taking Pt off the surface with added Cl (1 in the cell). Getting there from this one may take several hops, which weren't calculated.", "energy_eV": {"r²SCAN+rVV10": 4.91, "RPBE": 2.67, "rev-vdW-DF2": 4.47}, "doubts": ["Some of these results are doubtful; see the notes after them."], "notes_on_the_results": {"doubts": ["It's magnetic in r²SCAN+rVV10 (6.3 μB over all atoms) but hardly or not at all in RPBE, so that may be r²SCAN's known excess of magnetism."]}}}], "from_the_starting_surface": [{"leaves_as": "Pt(g)", "its_unpaired_electrons_in_r²SCAN+rVV10": 2, "energy_eV": {"r²SCAN+rVV10": 7.4, "RPBE": 5.82, "rev-vdW-DF2": 7.03}, "methods_on_the_sign": "they agree", "bonds_cut": {"Pt–Pt": 9}, "atoms_tried": 1, "largest_move_of_the_rest_Å": 0.11, "doubts": ["Some of these results are doubtful; see the notes after them."], "notes_on_the_results": {"doubts": ["It's magnetic in r²SCAN+rVV10 (11.0 μB over all atoms) but hardly or not at all in RPBE, so that may be r²SCAN's known excess of magnetism."]}}]}, "the_modified_layer": {"about": "All in r²SCAN+rVV10, as means over each group. For the surface's own atoms, two numbers are the values before and after the modification. Bonds are judged by distance. A back bond joins two of the starting surface's atoms, other than H and terminal groups, and counts as broken once it's 25% longer or another atom has gone into it. ICOHP (more negative for a stronger covalent bond, and not a bond energy) and the bond order ICOBI come from our DFT code's own, still provisional projection, and compare only between bonds of the same elements. Bader's charges are left out where their basins are in doubt. Löwdin's depend on the projection, and show only trends.", "added_atoms": [{"atoms": "3 Cl, bonded to 2 Pt", "height_over_those_Å": 1.94, "Bader_charge_e": -0.32, "Löwdin_charge_e": -0.23, "Cl–Pt": {"length_Å": 2.401, "ICOHP_eV": -2.12, "ICOBI": 0.32}}], "lowest_and_highest_added_atom_over_the_starting_top_Å": [2.03, 2.03], "mean_distance_to_the_nearest_like_added_atom_Å": {"Cl": 5.12}, "the_surface's_atoms": [{"atoms": "6 Pt, bonded to 1 Cl of the added atoms", "rise_Å": 0.09, "Bader_charge_e": [-0.05, 0.11], "change_of_Löwdin_charge_e": 0.15, "size_of_the_Hirshfeld_moment_μB": [0.18, 0], "back_bonds_an_atom": {"before": 9.0, "kept": 9.0}, "kept_back_bonds": {"to": "Pt", "length_Å": [2.782, 2.797], "ICOHP_eV": [-1.08, -1.0], "ICOBI": [0.184, 0.163]}}], "broken_back_bonds_in_the_cell": 0, "the_cell's_net_and_summed_absolute_moments_μB": {"before": [14.55, 14.5]}}, "levels_eV": {"work_function_before_and_after": {"r²SCAN+rVV10": [5.79, 5.62], "RPBE": [5.5, 5.35], "rev-vdW-DF2": [5.93, 5.67]}, "its_change": {"r²SCAN+rVV10": -0.17, "RPBE": -0.15, "rev-vdW-DF2": -0.26}}, "other_structures": {"others_that_r²SCAN+rVV10_relaxed_to_within_0.01_to_0.2_eV_a_cell": 5, "some_with_other_sites_or_bonds (which needn't be the next lowest)": [{"r²SCAN+rVV10_energy_above_this_one_eV_a_cell": 0.04, "added_atoms": "3 Cl bonded to 3 Pt, in an fcc hollow. Broken bonds of the surface's own: 0."}]}, "structure": {"about": "Relaxed in r²SCAN+rVV10, in Cartesian Å, and without its 36 deepest atoms.", "cell": [[9.615, 0.0, 0.0], [-4.807, 8.327, 0.0], [0.0, 0.0, 29.0]], "added": ["Cl 5.10 5.05 13.08", "Cl -0.58 8.33 13.08", "Cl 0.29 3.27 13.08"], "others": ["Pt -3.19 5.53 11.14", "Pt -0.82 6.93 11.14", "Pt 4.01 4.14 11.14", "Pt 3.98 1.39 11.14", "Pt -0.80 4.18 11.14", "Pt 1.62 2.79 11.14", "Pt -3.25 8.32 11.00", "Pt 6.43 2.73 11.00", "Pt 1.63 5.59 11.00", "Pt 3.98 6.97 10.98", "Pt 1.64 8.32 10.98", "Pt 8.79 1.35 10.97", "Pt -1.60 5.55 8.96", "Pt 3.20 2.77 8.96", "Pt -1.59 8.33 8.76", "Pt 5.60 4.18 8.76", "Pt 0.79 4.15 8.76", "Pt 0.79 6.93 8.74", "Pt 3.20 5.54 8.74", "Pt -3.99 6.93 8.74", "Pt 5.60 1.40 8.74", "Pt -1.61 2.79 8.74", "Pt 0.81 1.39 8.74", "Pt 3.20 8.32 8.67"]}, "second_search": {"method": "A random sample of series was searched again, twice as hard and from another seed, with the same DFT. The rest of this record is the first search's.", "lowest_structure_in_r²SCAN+rVV10": "The added atoms lie on the surface, and break none of its back bonds.", "mean_energy_of 1/2 Cl₂(g) → Cl(surface), eV": {"r²SCAN+rVV10": -1.61, "RPBE": -0.91, "rev-vdW-DF2": -1.4}, "change_of_the_work_function_eV": {"r²SCAN+rVV10": -0.18, "RPBE": -0.16, "rev-vdW-DF2": -0.26}}, "notes_on_the_results": {"doubts": ["Of the starting surface: It's magnetic in r²SCAN+rVV10 (14.5 μB over all atoms) but hardly or not at all in RPBE, so that may be r²SCAN's known excess of magnetism."]}, "run_times": ["r²SCAN+rVV10 relaxation of the starting surface in our DFT code, with other functionals' single points (60 atoms): 2,117 s on 16 vCPUs (AMD EPYC).", "r²SCAN+rVV10 relaxations of a gas in our DFT code, with other functionals' single points, 6 runs (1 to 3 atoms): 29 to 1,195 s each on 8 vCPUs (AMD EPYC).", "relaxations with the treatment undone, on the learned potential PET-MAD-S (1.6): 30 s on 32 vCPUs (AMD EPYC).", "r²SCAN+rVV10 relaxations of the surfaces that products leave behind, in our DFT code, with other functionals' single points, 2 runs (59 to 60 atoms): 1,170 to 3,157 s each on 32 vCPUs (AMD EPYC).", "basin hopping on the learned potentials PET-MAD-XS and PET-MAD-S (1.6), 4 runs (63 atoms): 527 to 1,110 s each on 16 vCPUs (AMD EPYC, Intel Xeon).", "r²SCAN+rVV10 relaxations of a coverage's candidates in our DFT code, with other functionals' single points, 3 runs (63 atoms): 3,817 to 17,852 s each on 32 vCPUs (AMD EPYC, Intel Xeon).", "relaxations with a learned potential, and not DFT (63 atoms): 1 s on one shared H100."]}